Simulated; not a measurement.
{"series": "Ions by the loss of CO from PtBrₙ(CO)2, in the gas", "what_changes": "the number of Br ligands, n", "about": "These values are gathered from the members' own records, and the series may have further members that aren't given here. A pair of members is compared in the methods that have both. The methods disagree on it if two put it in opposite orders, each by more than any stated margin, and it's otherwise too close to tell if one is within that margin. Signs are counted likewise. A percentage is null where the mean size is within the margin. Agreement between methods doesn't show that they're right.", "quantities": [{"quantity": "the threshold at 0 K of dissociative ionisation, in eV", "methods_and_checks": ["A threshold is the least energy that an electron has to bring for the parts at rest, with no barrier or resonance calculated, and a negative one means that the step gives out energy. Single points in PySCF, in a triple-zeta basis with diffuse functions (quadruple zeta for CCSD(T)), on ωB97X-D3(BJ) structures, with a shared spin–orbit shift and, unless the value is vertical, zero-point energy. A member may never have been made. Each ion has the lowest form that any start reached. Other isomers weren't searched for, and may lie lower. The check that follows covers only the members that are marked as within it. On 16 measured thresholds of dissociative ionisation (of halomethanes, three hydrides and three carbonyls), ωB97M-V is off by a mean of 0.25 eV (2.1%), which passes the limit of 3% that was set beforehand, as do its trends."], "members": [{"member": "e⁻ + Pt(CO)2 → Pt(CO)⁺ + CO + 2 e⁻", "note": "ωB97M-V is 0.44 eV from CCSD(T) for this value, so the main value is unsure.", "ωB97M-V": 10.85, "PBE0-D3(BJ)": 11.36, "r²SCAN-D4": 11.75, "B2GP-PLYP-D3(BJ)": 11.49, "CCSD(T)": 11.29}, {"member": "e⁻ + PtBr(CO)2 → PtBr(CO)⁺ + CO + 2 e⁻", "ωB97M-V": 10.52, "PBE0-D3(BJ)": 10.82, "r²SCAN-D4": 11.03, "B2GP-PLYP-D3(BJ)": 10.69, "CCSD(T)": 10.51}, {"member": "e⁻ + PtBr2(CO)2 → PtBr2(CO)⁺ + CO + 2 e⁻", "ωB97M-V": 11.16, "PBE0-D3(BJ)": 11.1, "r²SCAN-D4": 11.02, "B2GP-PLYP-D3(BJ)": 11.13, "CCSD(T)": 11.12}], "agreement": {"margin": 0.05, "all methods": {"on_each_member's_sign": {"agree": 3, "disagree": 0}, "on_each_pair's_order": {"agree": 1, "disagree": 1, "too_close_to_tell": 1}}, "PBE0-D3(BJ) against ωB97M-V": {"on_each_member's_sign": {"agree": 3, "disagree": 0}, "on_each_pair's_order": {"agree": 2, "disagree": 1}, "mean_difference": 0.25, "mean_absolute_difference_as_percent_of_the_mean_size": 2.7, "mean_absolute_difference_in_changes_between_members_as_percent_of_their_mean_size": 89.1}, "r²SCAN-D4 against ωB97M-V": {"on_each_member's_sign": {"agree": 3, "disagree": 0}, "on_each_pair's_order": {"agree": 1, "disagree": 1, "too_close_to_tell": 1}, "mean_difference": 0.423, "mean_absolute_difference_as_percent_of_the_mean_size": 4.8, "mean_absolute_difference_in_changes_between_members_as_percent_of_their_mean_size": 162.5}, "B2GP-PLYP-D3(BJ) against ωB97M-V": {"on_each_member's_sign": {"agree": 3, "disagree": 0}, "on_each_pair's_order": {"agree": 2, "disagree": 1}, "mean_difference": 0.26, "mean_absolute_difference_as_percent_of_the_mean_size": 2.6, "mean_absolute_difference_in_changes_between_members_as_percent_of_their_mean_size": 104.7}, "CCSD(T) against ωB97M-V": {"on_each_member's_sign": {"agree": 3, "disagree": 0}, "on_each_pair's_order": {"agree": 2, "disagree": 1}, "mean_difference": 0.13, "mean_absolute_difference_as_percent_of_the_mean_size": 1.5, "mean_absolute_difference_in_changes_between_members_as_percent_of_their_mean_size": 75.0}}}, {"quantity": "the threshold at 0 K of dissociative attachment, with the electron on what remains, in eV", "methods_and_checks": ["A threshold is the least energy that an electron has to bring for the parts at rest, with no barrier or resonance calculated, and a negative one means that the step gives out energy. Single points in PySCF, in a triple-zeta basis with diffuse functions (quadruple zeta for CCSD(T)), on ωB97X-D3(BJ) structures, with a shared spin–orbit shift and, unless the value is vertical, zero-point energy. A member may never have been made. Each ion has the lowest form that any start reached. Other isomers weren't searched for, and may lie lower. Thresholds of attachment aren't checked against measurements."], "members": [{"member": "e⁻ + Pt(CO)2 → Pt(CO)⁻ + CO", "ωB97M-V": 0.99, "PBE0-D3(BJ)": 1.05, "r²SCAN-D4": 1.02, "B2GP-PLYP-D3(BJ)": 0.95, "CCSD(T)": 0.8}, {"member": "e⁻ + PtBr(CO)2 → PtBr(CO)⁻ + CO", "ωB97M-V": -2.5, "PBE0-D3(BJ)": -2.3, "r²SCAN-D4": -2.22, "B2GP-PLYP-D3(BJ)": -2.68, "CCSD(T)": -2.75}, {"member": "e⁻ + PtBr2(CO)2 → PtBr2(CO)⁻ + CO", "ωB97M-V": -1.56, "PBE0-D3(BJ)": -1.33, "r²SCAN-D4": -1.29, "B2GP-PLYP-D3(BJ)": -1.38, "CCSD(T)": -1.53}], "agreement": {"margin": 0.05, "all methods": {"on_each_member's_sign": {"agree": 3, "disagree": 0}, "on_each_pair's_order": {"agree": 3, "disagree": 0}}, "PBE0-D3(BJ) against ωB97M-V": {"on_each_member's_sign": {"agree": 3, "disagree": 0}, "on_each_pair's_order": {"agree": 3, "disagree": 0}, "mean_difference": 0.163, "mean_absolute_difference_as_percent_of_the_mean_size": 9.7, "mean_absolute_difference_in_changes_between_members_as_percent_of_their_mean_size": 4.9}, "r²SCAN-D4 against ωB97M-V": {"on_each_member's_sign": {"agree": 3, "disagree": 0}, "on_each_pair's_order": {"agree": 3, "disagree": 0}, "mean_difference": 0.193, "mean_absolute_difference_as_percent_of_the_mean_size": 11.5, "mean_absolute_difference_in_changes_between_members_as_percent_of_their_mean_size": 7.2}, "B2GP-PLYP-D3(BJ) against ωB97M-V": {"on_each_member's_sign": {"agree": 3, "disagree": 0}, "on_each_pair's_order": {"agree": 3, "disagree": 0}, "mean_difference": -0.0133, "mean_absolute_difference_as_percent_of_the_mean_size": 7.9, "mean_absolute_difference_in_changes_between_members_as_percent_of_their_mean_size": 10.3}, "CCSD(T) against ωB97M-V": {"on_each_member's_sign": {"agree": 3, "disagree": 0}, "on_each_pair's_order": {"agree": 3, "disagree": 0}, "mean_difference": -0.137, "mean_absolute_difference_as_percent_of_the_mean_size": 9.3, "mean_absolute_difference_in_changes_between_members_as_percent_of_their_mean_size": 8.0}}}]}